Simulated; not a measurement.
{"formula": "CaSeO3", "space_group": "Pnma", "property": "Bader charges", "method": {"name": "r²SCAN, with Bader's analysis of the density", "program": "our DFT code", "known_error": "In our tests on over 100 crystals, our DFT code's and VASP's mean charges of an element differed by 0.01 e in the median, and by about 0.3 e at most, in perchlorates, where our DFT code's match a calculation with all the electrons."}, "notes": ["A Bader charge is not an oxidation state: in a salt it's usually smaller, and in an alloy it also counts how the atoms share the space.", "Our own script averages the atoms' charges, and gives any maximum of the density on a bond between two like atoms of a non-metal or metalloid to those atoms.", "The remaining notes are on the crystal's structure and ground state.", "The gap in r²SCAN is typically 20 to 30% too narrow, by our tests."], "caution": "The crystal's structure or ground state is in some doubt; see the notes after the results.", "values": {"mean_charges_e": {"Ca": 1.65, "Se": 2.03, "O": -1.23}, "mean_basin_volumes_Å3": {"Ca": 12.1, "Se": 14.2, "O": 15.2}}, "structure": {"cell": {"a": 6.44, "b": 8.346, "c": 5.362}, "sites": [["Ca", "4a", 0, 0, 0], ["Se", "4c", 0.0287, 0.25, 0.4834], ["O", "4c", 0.0794, 0.25, 0.796], ["O", "8d", 0.1724, 0.0923, 0.3731]], "relaxed_in": "r²SCAN", "starting_structure": "a calculated one from the Alexandria database"}, "ground_state": {"method": "r²SCAN", "program": "our DFT code", "energy_above_hull_meV_per_atom": 22, "magnetic_order": "none"}, "notes_on_the_results": {"notes": ["The remaining notes are on the crystal's structure and ground state.", "The crystal lies 22 meV per atom above another structure of this formula, one from the Materials Project in space group P2_1/c."]}, "run_times": {"this_property": ["Our DFT code, r²SCAN single point with Bader charges (20 atoms, 144 k-points): 26 s on 4 vCPUs (AMD EPYC)."]}}